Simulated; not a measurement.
{"step": "Rh(CH3)F5* + H* → RhF5* + CH4*", "face": "Rh(111)", "about": "Part of a network of reactions for the thermal atomic layer deposition of Rh on itself. The slab was cut from the crystal at rev-vdW-DF2's lattice (a = 3.811 Å), and is 6.6 Å thick, with its lowest 50% of atoms held. In rev-vdW-DF2's tests of this slab with Cl, CO and an adatom, a finer k-mesh than the energies' moved an energy of adsorption by up to 0.01 eV (0.6%), a wider cell (where the site was the same) by 0.04 eV (2.1%), and more held layers by 0.06 eV (3.0%), where the percentages are of those energies' mean size. The clean slab has no moment in rev-vdW-DF2, but r²SCAN+rVV10 has a magnetic state that is 3 meV an atom lower, which isn't used.", "method": "Plane-wave PAW DFT in our DFT code. rev-vdW-DF2 made the structures and vibrations, from starts that learned potentials proposed, and r²SCAN+rVV10, optB88-vdW and RPBE are single points on those structures. optB88-vdW is close kin to rev-vdW-DF2, so their agreement shows little, and RPBE has no dispersion, so it binds large fragments too weakly. A star marks what is adsorbed. Each fragment is alone in its cell on a clean face, where a film that grows is crowded and rough. Energies are electronic, with no zero-point energy unless they say so. The slab is Rh64, with its lowest 32 atoms held, in a cell of 1.01 nm² by 25 Å, with a dipole correction. Its k-mesh is 2×2 shifted for structures and 3×3 shifted for energies, which are extrapolated from a Gaussian smearing of 0.2 eV. Each energy had a search for lower electronic states. rev-vdW-DF2's also tested for a magnet, and the other methods have spin only where it found one. Wavenumbers are with the slab held still, so by the reduced mass the stretch of a bond to one of its atoms is too low, by up to about half where that atom is much the lighter. Reactants and products are each at their lowest found, and apart, from runs that aren't among those timed here. Atoms count as bonded within 1.22 times the sum of their covalent radii plus 0.1 Å, and hollows of different stacking aren't told apart.", "search": "The learned potential PET-MAD began 36 scans and 80 guesses with the bonds half made, and refined the lowest. Another learned potential climbed from 32 copies of the lowest tops. DFT tried 1 of the lowest paths, and a lower one may exist. Moves between sites and conformers are taken to be faster than the step. One calculator jumped between all these structures, which is the likely cause of any warning on its trajectory's energy.", "known_errors": ["Against 15 barriers of small molecules on Ru, Rh, Ir and NiAl, derived from measurements (three are those of functionals that match molecular beams, one of them RPBE), the mean absolute error was 0.41 eV (46% of the mean size) in rev-vdW-DF2, 0.50 (55%) in r²SCAN+rVV10, 0.35 (39%) in optB88-vdW and 0.16 (18%) in RPBE. On average rev-vdW-DF2 put the 7 from the gas 0.56 eV (77%) too low, the 5 splittings on the surface 0.29 eV (31%) too low and the 3 recombinations 0.28 eV (22%) too high. In rev-vdW-DF2, 29 differences between them of over 0.2 eV (0.87 on average) were 58% off, and 86% had the right sign. So rev-vdW-DF2 missed our pass mark (0.2 eV and 25%, with differences under 50% off and 85% right in sign). RPBE met it. Trends between faces are barely tested. No measured case had a halogen, a precursor or a large ligand, or was on Mo or a silicide.", "In all 26 whole reactions that were checked against tabulated enthalpies (of metal halides, carbonyls and RuO₄), all four methods put the way from the gaseous precursor to the film too far uphill, by a mean 1.6 to 1.9 eV a molecule (47% to 57% of the mean size). Their spread doesn't show this error, and how it's shared among the steps is unknown.", "A random 162 steps were searched again on PET-MAD alone, about three times as hard and from another seed. In rev-vdW-DF2 its top was over 0.1 eV lower (about 14% of a typical barrier) in 24, and that much higher in 11. Only 10 of the lower ones were converged saddles that lead to the products, and those were at most 0.5 eV lower.", "As a test of the program alone, VASP made r²SCAN+rVV10 single points on the same structures for 1099 steps of smaller fragments without spin. Its barriers differed from our DFT code's by a mean 0.004 eV (0.6% of their mean size), and by at most 0.03."], "outcome": "The top is a saddle that was converged on DFT's forces, with a negative curvature along its mode. DFT relaxations from its two sides gave the structures before and after it. Those could stop at 0.05 eV/Å, so either may be a shelf and no true minimum. It's the highest point of a path of several stages, not all of which DFT followed.", "top_above_the_reactants_eV": {"rev-vdW-DF2": 1.22, "r²SCAN+rVV10": 1.17, "optB88-vdW": 1.24, "RPBE": 1.53, "range": "0.36 eV, 28% of their mean size (0.07 eV without RPBE)"}, "reaction_energy_eV": {"rev-vdW-DF2": -0.55, "optB88-vdW": -0.56, "RPBE": -0.32, "signs": "agree"}, "rates": {"about": "By transition-state theory, at kT/h over the highest in free energy of the top and the two sides, with no tunnelling, diffusion or count of equivalent paths. Where two fragments meet, a constant is per site, and is to be multiplied by both coverages. The adsorbate's atoms vibrate harmonically on a rigid slab, with imaginary modes and those under 50 cm⁻¹ raised to that, which understates the entropy of what is loosely bound.", "°C": [200, 300, 400], "forward": {"rev-vdW-DF2_zero_point_change_to_the_top_eV": 0.0, "rev-vdW-DF2_prefactor_over_the_top_at_300_°C_per_s": "8.1e+12", "log10_rate_constant_per_s": {"rev-vdW-DF2": [0.0, 2.2, 3.9], "r²SCAN+rVV10": [0.5, 2.7, 4.2], "optB88-vdW": [-0.3, 2.0, 3.7], "RPBE": [-3.3, -0.5, 1.5], "range": [3.8, 3.2, 2.7], "range_without_RPBE": [0.8, 0.7, 0.5]}}, "backward": {"rev-vdW-DF2_zero_point_change_to_the_top_eV": -0.07, "rev-vdW-DF2_prefactor_over_the_top_at_300_°C_per_s": "1.4e+11", "log10_rate_constant_per_s": {"rev-vdW-DF2": [-6.8, -3.7, -1.6], "r²SCAN+rVV10": [-8.8, -5.4, -3.0], "optB88-vdW": [-7.2, -4.1, -1.8], "RPBE": [-7.7, -4.4, -2.1], "range": [2.0, 1.7, 1.4], "range_without_RPBE": [2.0, 1.7, 1.4]}}}, "in_rev-vdW-DF2": {"apart": {"Rh(CH3)F5*": "F to 1 Rh (×3)", "H*": "H to 3 Rh", "RhF5*": "Rh to 2 Rh; F to 1 Rh (×4)", "CH4*": "no bond to the slab"}, "along_the_path": {"before": {"eV_against_the_top_on_the_structures_mesh": -0.21, "parting_Rh1–C2_Å": 2.05, "forming_C2–H11_Å": 2.14, "bonded": "Rh to 1 Rh; F to 1 Rh (×3); H to 1 Rh"}, "top": {"eV_against_the_top_on_the_structures_mesh": 0.0, "parting_Rh1–C2_Å": 2.13, "forming_C2–H11_Å": 1.59, "bonded": "Rh to 1 Rh; F to 1 Rh (×3)"}, "after": {"eV_against_the_top_on_the_structures_mesh": -1.06, "parting_Rh1–C2_Å": 2.44, "forming_C2–H11_Å": 1.15, "bonded": "F to 1 Rh (×3)"}}, "at_the_top": {"bonds_to_the_slab_Å": {"Rh1–Rh(s)": [2.97], "F6–Rh(s)": [2.06], "F8–Rh(s)": [2.06], "F9–Rh(s)": [2.04]}, "own_bonds_Å": {"Rh1–C2": 2.13, "Rh1–F6": 2.13, "Rh1–F7": 1.89, "Rh1–F8": 2.16, "Rh1–F9": 2.13, "Rh1–F10": 1.89, "Rh1–H11": 1.62}, "bader_charge_e": -1.22, "bader_charges_e": {"Rh1": 1.39, "C2": -0.12, "F6": -0.59, "F7": -0.49, "F8": -0.61, "F9": -0.59, "F10": -0.49}, "work_function_eV": {"clean": 5.43, "with_it": 6.65}, "d_band_centre_of_the_bonded_atoms_when_clean_eV": -1.77, "largest_move_of_a_slab_atom_Å": 0.07, "wavenumbers_cm-1": "829i 33 38 40 52 74 95 108 153 179 186 207 224 262 276 291 336 353 428 446 523 582 596 667 884 934 1213 1375 1409 1703 2955 3063 3078", "structure_Å": "Rh1 0.00 0.00 2.88; C2 -0.92 1.75 3.67; H3 -0.86 1.41 4.70; H4 -1.97 1.88 3.37; H5 -0.32 2.65 3.50; F6 -1.71 -0.80 1.90; F7 -1.05 -0.90 4.17; F8 0.94 -1.78 2.11; F9 1.67 0.92 1.95; F10 1.30 0.33 4.21; H11 -0.65 1.29 2.16; Rh(s) -0.43 0.77 0.05; Rh(s) -1.78 -1.60 0.00; Rh(s) 0.95 -1.64 0.06; Rh(s) 2.26 0.75 0.01"}}, "doubts": ["Some of these results are doubtful; see the notes after them."], "notes_on_the_results": {"doubts": ["Rh(CH3)F5* has a moment, but r²SCAN+rVV10 would make the whole slab a magnet. So that method ran without spin, and its energy includes rev-vdW-DF2's change with spin, of -0.12 eV."]}, "run_times": ["a search for a fragment's poses with the learned potential PET-MAD (74 atoms): 810 s on 16 vCPUs (Intel Xeon).", "a search for a step's saddles with the learned potential PET-MAD (75 atoms): 3,075 s on 16 vCPUs (AMD EPYC).", "rev-vdW-DF2 search for a saddle and its ends in our DFT code, with the learned potential PET-MAD choosing the steps (75 atoms): 1,122 s on 16 vCPUs (Intel Xeon).", "rev-vdW-DF2 relaxation of a slab in our DFT code (64 atoms): 27 s on 16 vCPUs (AMD EPYC).", "rev-vdW-DF2 single point on a slab in our DFT code, with a search for lower electronic states, 3 runs (64 to 75 atoms): 18 to 473 s each on 16 vCPUs (AMD EPYC, Intel Xeon).", "r²SCAN+rVV10 single point on a slab in our DFT code, with a search for lower electronic states, 2 runs (64 to 75 atoms): 101 to 588 s each on 16 vCPUs (AMD EPYC, Intel Xeon).", "optB88-vdW single point on a slab in our DFT code, with a search for lower electronic states, 2 runs (64 to 75 atoms): 40 to 57 s each on 16 vCPUs (AMD EPYC).", "RPBE single point on a slab in our DFT code, with a search for lower electronic states, 2 runs (64 to 75 atoms): 29 to 100 s each on 16 vCPUs (AMD EPYC, Intel Xeon).", "searches for saddles and their ends with a learned potential, and not DFT (75 atoms): 26 s on one shared H100.", "rev-vdW-DF2 force constants of an adsorbate by finite differences in our DFT code, 2 runs (75 atoms): 520 to 1,219 s each on 16 vCPUs (AMD EPYC, Intel Xeon)."]}